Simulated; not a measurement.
{"formula": "Y3MgAg3In2", "space_group": "Amm2", "property": "relaxed structure and formation energy", "method": {"name": "r²SCAN", "program": "dft", "known_error": "On alloys and other crystals with few anions or none in our tests, it missed measured formation enthalpies by 0.05 eV per atom and volumes by 1.5% on average. Its competing phases and elements may have used one too. Put on one zero, their energies agreed within 0.13 meV per atom in nine of ten, but about one magnetic run in fifty ended in another state."}, "notes": ["A learned potential took the relaxation's first steps, and DFT finished it. No distortion of lower symmetry was looked for, except any that an order of spins or orbitals brings, so the crystal may be unstable against one.", "The hull is built from a list of measured and predicted phases of these elements, in the same method. Most of those were relaxed by a learned potential and then loosely by DFT, which in a few left the potential's cell as it was.", "In our tests the cohesive energies of 22 transition metals missed by 0.4 eV per atom on average, and a compound carries its elements' errors in proportion.", "The states at the Fermi level are averaged over about 0.1 eV.", "A label such as Y1 counts that element's sites, in the structure's order.", "The formation energy is relative to hcp Y (ferromagnetic in r²SCAN, unlike the real metal; the moments lower that metal by about 40 meV per Y atom), hcp Mg, fcc Ag and tetragonal In.", "Our list of phases has no other structure of this formula, so none was compared."], "values": {"formation_energy_eV_per_atom": -0.444, "energy_above_hull_meV_per_atom": 7, "cohesive_energy_eV_per_atom": 3.5, "band_gap_eV": 0.0, "states_at_fermi_level_per_eV_per_atom": 0.63, "unenhanced_sommerfeld_coefficient_mJ_per_K2_per_mol_of_atoms": 1.49, "density_g_per_cm3": 6.69, "volume_Å3_per_atom": 23.28, "magnetic_order": "none", "dimensions_of_bonding": 3, "is_polar": true, "nearest_neighbours_Å": {"Mg–Ag": 2.76, "Ag–In": 2.84, "Y–Ag": 3.08}, "neighbours": {"Y1": "5 Ag (4 at 3.08 and 1 at 3.17 Å), 2 Mg at 3.35 Å and 4 In at 3.44 Å", "Y2": "5 Ag (4 at 3.11 and 1 at 3.14 Å), 4 In (2 at 3.29 and 2 at 3.40 Å) and 2 Mg at 3.45 Å", "Mg": "4 Ag (2 at 2.76 and 2 at 2.90 Å), 2 In at 3.31 Å and 6 Y (2 at 3.35 and 4 at 3.45 Å)", "Ag1": "2 Mg at 2.76 Å, 4 In at 2.84 Å and 3 Y (2 at 3.14 and 1 at 3.17 Å)", "Ag2": "1 Mg at 2.90 Å, 2 In at 2.93 and 2.94 Å and 6 Y (2 at 3.08 and 4 at 3.11 Å)", "In": "4 Ag (2 at 2.84, 1 at 2.93 and 1 at 2.94 Å), 6 Y (2 at 3.29, 2 at 3.40 and 2 at 3.44 Å), 1 Mg at 3.31 Å and 1 In at 3.40 Å"}, "shortest_distances_of_other_pairs_Å": {"Y–Y": 3.99}, "lowest_mixture_of_other_formulas": [{"formula": "YAg2", "space_group": "I4/mmm", "share_of_atoms": 0.333, "formation_energy_eV_per_atom": -0.315, "structure_is_from": "the Materials Project"}, {"formula": "YAgIn", "space_group": "P-62m", "share_of_atoms": 0.333, "formation_energy_eV_per_atom": -0.513, "structure_is_by_analogy": true}, {"formula": "YMgIn", "space_group": "P-62m", "share_of_atoms": 0.333, "formation_energy_eV_per_atom": -0.524, "structure_is_from": "the Materials Project"}], "energy_above_that_mixture_meV_per_atom": 7}, "structure": {"cell": {"a": 4.103, "b": 13.32, "c": 7.667}, "sites": [["Y", "2a", 0, 0, 0], ["Y", "4d", 0, 0.2071, 0.3907], ["Mg", "2b", 0.5, 0, 0.3462], ["Ag", "2a", 0, 0, 0.5871], ["Ag", "4e", 0.5, 0.1636, 0.0958], ["In", "4e", 0.5, 0.1276, 0.7171]], "relaxed_in": "r²SCAN", "before_relaxation": {"source": "a calculated one from the Open Quantum Materials Database", "space_group": "Amm2", "cell": {"a": 4.016, "b": 13.526, "c": 7.74}, "sites": [["Y", "2a", 0, 0, 0], ["Y", "4d", 0, 0.2056, 0.394], ["Mg", "2b", 0.5, 0, 0.3431], ["Ag", "2a", 0, 0, 0.5873], ["Ag", "4e", 0.5, 0.163, 0.0989], ["In", "4e", 0.5, 0.13, 0.7214]]}}, "notes_on_the_results": {"notes": ["The relaxed crystal is itself among the listed phases, one from OQMD.", "No lower state came from starting with parallel or opposed spins."]}, "run_times": {"relaxation_and_ground_state": ["The learned potential PET-MAD, first guess at the structure, which DFT may not use (9 atoms): 12 s on 4 vCPUs (AMD EPYC).", "r²SCAN single point, 9 runs (9 atoms): from 12 s (168 k-points, light settings) to 31 s (480 k-points) on 4 vCPUs (AMD EPYC), summing to 3.4 min.", "r²SCAN single point, 5 runs (spin-polarised, light settings): from 15 s to 30 s (both of those: 18 atoms, 96 k-points) on 16 vCPUs (AMD EPYC), summing to 1.8 min.", "r²SCAN relaxation, 2 runs (9 atoms): 27 s (180 k-points, 9 steps) and 42 s (480 k-points, 7 steps) on 16 vCPUs (AMD EPYC).", "r²SCAN single point with band energies (9 atoms, 210 k-points, bands at 197 k-points): 24 s on 16 vCPUs (AMD EPYC).", "Together these used 67 vCPU-minutes."]}}